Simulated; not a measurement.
{"series": "Loss of OEt from Zr(OEt)3Z as a radical, in the gas", "what_changes": "the ligand Z, which stays", "about": "These values are gathered from the members' own records, and the series may have further members that aren't given here. A pair of members is compared in the methods that have both. The methods disagree on it if two put it in opposite orders, each by more than any stated margin, and it's otherwise too close to tell if one is within that margin. Signs are counted likewise. A percentage is null where the mean size is within the margin. Agreement between methods doesn't show that they're right.", "quantities": [{"quantity": "the reaction's enthalpy at 298 K, in kJ/mol", "methods_and_checks": ["Single points, in Gaussian bases, on PBE0-D3(BJ) structures, with shared vibrational and spin–orbit terms. CCSD(T) is in a triple-zeta basis, with MP2's correction to quadruple zeta. A member may never have been made. The check that follows covers only the members that are marked as within it. On 30 measured transition metals' bond enthalpies (nearly all to F, Cl or methyl, and none of them to Zr or Hf), ωB97M-V is off by a mean of 18 kJ/mol (4.8%), and passes the marks that were set beforehand."], "members": [{"member": "ZrCp(OEt)3 (Z = Cp)", "ωB97M-V": 441.0, "PBE0-D3(BJ)": 424.0, "r²SCAN-D4": 423.4, "ωB97M(2)": 447.1, "CCSD(T)": 451.1}, {"member": "Zr(MeCp)(OEt)3 (Z = MeCp, methylcyclopentadienyl)", "ωB97M-V": 442.4, "PBE0-D3(BJ)": 424.2, "r²SCAN-D4": 423.5, "ωB97M(2)": 448.2, "CCSD(T)": 452.2}, {"member": "Zr(OEt)4 (Z = OEt, ethoxo)", "ωB97M-V": 467.3, "PBE0-D3(BJ)": 449.9, "r²SCAN-D4": 444.4, "ωB97M(2)": 470.6, "CCSD(T)": 477.2}], "agreement": {"margin": 4.0, "all methods": {"on_each_member's_sign": {"agree": 3, "disagree": 0}, "on_each_pair's_order": {"agree": 2, "disagree": 0, "too_close_to_tell": 1}}, "PBE0-D3(BJ) against ωB97M-V": {"on_each_member's_sign": {"agree": 3, "disagree": 0}, "on_each_pair's_order": {"agree": 2, "disagree": 0, "too_close_to_tell": 1}, "mean_difference": -17.5, "mean_absolute_difference_as_percent_of_the_mean_size": 3.9, "mean_absolute_difference_in_changes_between_members_as_percent_of_their_mean_size": 4.6}, "r²SCAN-D4 against ωB97M-V": {"on_each_member's_sign": {"agree": 3, "disagree": 0}, "on_each_pair's_order": {"agree": 2, "disagree": 0, "too_close_to_tell": 1}, "mean_difference": -19.8, "mean_absolute_difference_as_percent_of_the_mean_size": 4.4, "mean_absolute_difference_in_changes_between_members_as_percent_of_their_mean_size": 20.2}, "ωB97M(2) against ωB97M-V": {"on_each_member's_sign": {"agree": 3, "disagree": 0}, "on_each_pair's_order": {"agree": 2, "disagree": 0, "too_close_to_tell": 1}, "mean_difference": 5.07, "mean_absolute_difference_as_percent_of_the_mean_size": 1.1, "mean_absolute_difference_in_changes_between_members_as_percent_of_their_mean_size": 10.6}, "CCSD(T) against ωB97M-V": {"on_each_member's_sign": {"agree": 3, "disagree": 0}, "on_each_pair's_order": {"agree": 2, "disagree": 0, "too_close_to_tell": 1}, "mean_difference": 9.93, "mean_absolute_difference_as_percent_of_the_mean_size": 2.2, "mean_absolute_difference_in_changes_between_members_as_percent_of_their_mean_size": 1.1}}}, {"quantity": "the length of the bond that breaks, in Å", "methods_and_checks": ["Relaxed in PBE0-D3(BJ), in the DFT code. On 33 measured gas-phase bond lengths, PBE0-D3(BJ) is off by a mean of 0.009 Å (0.5%), and passes the marks that were set beforehand."], "members": [{"member": "ZrCp(OEt)3 (Z = Cp)", "PBE0-D3(BJ)": 1.937}, {"member": "Zr(MeCp)(OEt)3 (Z = MeCp, methylcyclopentadienyl)", "PBE0-D3(BJ)": 1.939}, {"member": "Zr(OEt)4 (Z = OEt, ethoxo)", "PBE0-D3(BJ)": 1.927}]}]}